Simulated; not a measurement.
{"material": "amorphous SiO₂/largely crystalline HfO₂ with an oxide layer of 75% Sr and 25% Ta", "family": "dipole layers between amorphous silica and largely crystalline hafnia", "design": {"dopant": "Sr", "codopant": "Ta", "share": 25}, "added_cations_1e14_per_cm2": {"Sr": 5.44, "Ta": 1.81}, "method": "Learned potentials made this structure. NEP89 quenched the two films, and PET-MAD relaxed them, and then, with every mass set to 25 u, melted the middle of the stack at 5000 K, held it at 3200 K for 4.5 ps, cooled it to 1400 K in 9 ps and then to 100 K, and relaxed it. r²SCAN at 500 eV (PAW, Γ point, dipole correction) then relaxed it for up to 12 steps, towards 0.12 eV/Å. Atoms tagged 0 stayed where the potentials put them, and those tagged 2 moved as one body. The undoped stacks' and crystalline oxides' values were calculated beforehand in the DFT code, with the same PAW files. A threshold shift is the vacuum step of a blank, which is the same stack with a layer of HfO₂, less this stack's.", "check_against_measurements": "This method missed its check: for six elements, differences between mean shifts were 0.32 V off, where 0.25 was allowed and predicting no change gives 0.44. That supports a large change's direction, and not its size. The other quantities are unchecked. Measured with Sr alone, in other stacks: the most negative of five caps of unknown dose (Kirsch et al., Applied Physics Letters, 2008), whose shifts were 0.25 to 0.6 V in size (Sivasubramani et al., VLSI Symposium 2007).", "limits": "There is no silicon channel, gate metal or fixed charge, and the layer was put at the interface by hand. The potentials have no explicit long-range electrostatics. PET-MAD's energies favour large dipoles more than r²SCAN's do, so it probably exaggerates differences between layers. The slab's free faces can set its gap. The melt's height is fixed by an assumed volume for each oxide, which the added thickness mostly repeats.", "note": "This is one small glass. Its step scatters from glass to glass by 0.6 to 1.2 V, depending on the layer, so only the mean of many is a prediction. A state's shares are as the DFT code divides it among the atoms, and another division would give other shares.", "zero_of_the_shifts": "The blank only adds HfO₂ to HfO₂, which should shift nothing, yet its vacuum step lies 0.26 ± 0.05 V from that of the stack with no layer, for an unknown cause. So the zero of these shifts is unsure by about that much, and those from the blank were mostly more negative than the measured ones.", "threshold_shift_of_all_cells_V": {"mean": -0.908, "standard_error": 0.078, "cells": 128, "mean_from_the_stack_with_no_layer": -0.643}, "r2SCAN": {"vacuum_step_hafnia_less_silica_eV": -0.626, "slab_gap_eV": 3.569, "highest_filled_state_shares": {"O": 0.95, "Si": 0.0, "Hf": 0.04, "Sr": 0.01, "Ta": 0.0}, "lowest_empty_state_shares": {"O": 0.32, "Si": 0.02, "Hf": 0.01, "Sr": 0.01, "Ta": 0.63}, "threshold_shift_V": -0.918, "largest_force_left_eV_per_angstrom": 0.087, "dopants": {"Sr": {"effective_coordination_number": 5.58, "oxygen_bond_angstrom": 2.542, "share_of_its_oxygens_on_Si": 0.61, "share_of_its_oxygens_on_Hf": 0.46}, "Ta": {"effective_coordination_number": 4.91, "oxygen_bond_angstrom": 1.935, "share_of_its_oxygens_on_Si": 0.5, "share_of_its_oxygens_on_Hf": 0.4}}, "Si_O_Si_bridges": 41, "oxygens_on_one_Si": 15, "O_O_bonds": 0}, "structure_from_the_learned_potentials": {"cell_angstrom": [10.5, 10.5, 29.0], "elements": "O Si Si Si O O O Si O O O O O O O Si O O Si Si O O Si O O Si O O Si O Si O Si O Si O O O Si O O O O O Si Si O O O Si O O O O Si O O Si O O O O O Si O Si O Si Si Si O O O O O Hf O Hf O O Hf Hf Hf Hf Hf O O O Hf O O O O Hf O Hf O O O O O O O O O O O O O Hf O Hf Hf O Hf Hf O O O O Hf Hf O O O Hf O O Hf O Hf Hf Hf O O O Hf O O O O Hf O O O Sr O O O Sr Sr O O O O O Sr Sr Sr Ta O O Ta", "tags": "1110101001101010110001001000111010000111111011110110101010000101001110101111211111112121212222212212122212221221222111112111222111222211221221211111111111111111111", "positions_angstrom": [[0.328, 7.101, 14.038], [6.245, 9.961, 10.043], [2.003, 8.05, 11.093], [6.634, 8.382, 7.329], [5.7, 6.498, 16.093], [3.826, 2.789, 8.644], [8.685, 2.113, 12.246], [9.465, 2.589, 8.096], [0.504, 2.255, 7.633], [7.451, 7.127, 12.932], [3.686, 10.455, 12.126], [0.215, 10.23, 7.59], [4.794, 0.111, 9.772], [9.564, 5.928, 5.909], [7.23, 0.739, 10.418], [0.152, 10.073, 5.955], [0.837, 4.433, 12.401], [6.277, 6.134, 10.92], [8.408, 1.641, 5.66], [4.251, 2.934, 7.104], [5.741, 6.997, 7.33], [7.719, 1.834, 16.205], [5.97, 5.375, 7.251], [7.142, 5.053, 6.188], [6.337, 8.823, 11.237], [5.689, 0.572, 5.922], [8.088, 7.968, 6.785], [10.138, 7.206, 8.22], [3.318, 0.212, 10.518], [2.853, 9.085, 10.204], [6.102, 4.675, 10.26], [8.391, 1.663, 7.294], [3.444, 3.259, 10.109], [6.766, 9.087, 8.771], [2.854, 0.858, 5.967], [1.548, 0.157, 5.295], [4.211, 0.313, 5.252], [1.584, 0.752, 9.801], [9.974, 7.167, 9.836], [6.427, 2.116, 14.169], [4.587, 4.272, 10.639], [2.998, 5.97, 14.446], [1.997, 4.0, 10.133], [4.683, 4.481, 6.805], [1.589, 6.588, 14.885], [2.759, 9.844, 13.276], [3.357, 0.174, 18.151], [9.245, 2.326, 9.704], [3.076, 2.492, 6.042], [6.728, 5.283, 16.374], [10.388, 5.671, 10.345], [6.43, 4.784, 8.687], [0.44, 8.213, 10.624], [9.149, 4.119, 7.7], [7.197, 7.422, 11.388], [2.651, 0.53, 7.578], [3.753, 9.484, 14.555], [9.586, 7.378, 6.686], [9.504, 0.503, 5.261], [8.792, 3.213, 5.261], [6.974, 1.133, 5.071], [3.324, 1.926, 10.98], [6.045, 9.573, 6.416], [6.186, 2.305, 15.818], [5.433, 1.809, 6.958], [8.686, 4.574, 6.206], [7.087, 3.489, 10.801], [7.981, 2.131, 10.757], [1.285, 5.156, 11.052], [1.196, 0.878, 8.211], [4.899, 1.599, 16.432], [10.424, 8.464, 5.789], [8.26, 5.206, 15.834], [1.496, 10.474, 19.805], [1.429, 5.1, 19.891], [3.067, 9.477, 16.454], [10.157, 1.312, 22.114], [3.212, 4.172, 19.74], [6.757, 7.913, 18.355], [9.966, 5.44, 18.016], [4.944, 1.452, 18.649], [8.475, 6.805, 18.69], [10.189, 9.456, 19.76], [6.649, 9.354, 19.817], [6.657, 5.092, 23.502], [1.138, 2.59, 20.006], [4.909, 9.044, 23.867], [4.905, 2.734, 20.302], [4.909, 7.676, 22.396], [4.886, 7.898, 20.211], [3.153, 3.841, 21.916], [6.657, 6.559, 22.108], [10.161, 3.841, 21.919], [10.157, 5.09, 23.505], [3.155, 1.312, 22.111], [8.245, 1.43, 18.556], [4.904, 3.794, 23.867], [1.41, 9.04, 23.868], [10.07, 0.576, 18.278], [10.156, 6.56, 22.112], [8.445, 7.956, 20.316], [1.409, 3.793, 23.879], [1.406, 0.983, 23.929], [8.407, 0.986, 23.928], [6.551, 2.752, 18.378], [8.404, 6.238, 23.926], [6.664, 3.839, 21.919], [4.908, 0.984, 23.921], [5.034, 5.272, 19.955], [4.908, 2.425, 22.395], [6.665, 9.088, 21.913], [1.515, 1.353, 18.258], [1.407, 7.675, 22.394], [1.406, 6.237, 23.926], [8.408, 7.677, 22.394], [10.175, 4.085, 19.796], [8.388, 2.658, 20.273], [9.33, 3.153, 18.016], [6.826, 5.392, 18.039], [1.469, 8.043, 20.236], [10.157, 10.337, 23.499], [3.193, 9.292, 19.835], [3.228, 2.708, 18.339], [3.586, 8.193, 18.025], [3.159, 6.561, 22.112], [6.66, 10.34, 23.498], [10.159, 9.089, 21.912], [4.901, 10.475, 20.128], [6.713, 4.084, 19.853], [8.381, 10.458, 20.036], [1.406, 2.428, 22.403], [8.409, 2.429, 22.401], [3.156, 10.336, 23.498], [8.412, 3.795, 23.878], [1.44, 0.189, 13.569], [1.889, 7.875, 15.927], [3.156, 5.089, 23.503], [6.661, 1.311, 22.108], [8.762, 0.12, 14.226], [4.909, 6.237, 23.929], [8.411, 9.043, 23.869], [5.023, 6.704, 18.462], [3.156, 9.088, 21.911], [9.615, 3.162, 14.764], [8.476, 7.445, 10.376], [0.878, 1.998, 11.935], [2.307, 6.443, 11.004], [2.352, 8.358, 12.666], [3.49, 5.403, 18.014], [9.268, 5.51, 13.364], [1.447, 6.776, 18.153], [6.6, 0.211, 18.264], [9.881, 8.208, 18.184], [5.9, 3.933, 15.924], [1.038, 2.933, 16.832], [0.905, 5.356, 15.83], [4.941, 7.249, 13.816], [3.242, 3.974, 16.064], [10.427, 9.293, 15.154], [10.081, 4.072, 16.504], [8.418, 5.271, 20.071], [1.506, 0.076, 16.519], [8.323, 1.827, 14.191]]}, "structure_after_r2SCAN": {"cell_angstrom": [10.5, 10.5, 29.0], "elements": "O Si Si Si O O O Si O O O O O O O Si O O Si Si O O Si O O Si O O Si O Si O Si O Si O O O Si O O O O O Si Si O O O Si O O O O Si O O Si O O O O O Si O Si O Si Si Si O O O O O Hf O Hf O O Hf Hf Hf Hf Hf O O O Hf O O O O Hf O Hf O O O O O O O O O O O O O Hf O Hf Hf O Hf Hf O O O O Hf Hf O O O Hf O O Hf O Hf Hf Hf O O O Hf O O O O Hf O O O Sr O O O Sr Sr O O O O O Sr Sr Sr Ta O O Ta", "tags": "1110101001101010110001001000111010000111111011110110101010000101001110101111211111112121212222212212122212221221222111112111222111222211221221211111111111111111111", "positions_angstrom": [[0.237, 6.998, 13.899], [6.208, 9.951, 10.033], [1.972, 7.972, 11.039], [6.634, 8.382, 7.329], [5.578, 6.36, 15.978], [3.826, 2.789, 8.644], [8.637, 2.052, 12.203], [9.465, 2.589, 8.096], [0.504, 2.255, 7.633], [7.432, 7.084, 12.906], [3.529, 10.431, 12.118], [0.215, 10.23, 7.59], [4.742, 0.063, 9.776], [9.564, 5.928, 5.909], [7.174, 0.749, 10.366], [0.152, 10.073, 5.955], [0.81, 4.344, 12.341], [6.212, 6.133, 10.909], [8.408, 1.641, 5.66], [4.251, 2.934, 7.104], [5.741, 6.997, 7.33], [7.581, 1.674, 16.107], [5.97, 5.375, 7.251], [7.142, 5.053, 6.188], [6.322, 8.82, 11.228], [5.689, 0.572, 5.922], [8.088, 7.968, 6.785], [10.138, 7.206, 8.22], [3.254, 0.175, 10.503], [2.799, 9.04, 10.168], [6.064, 4.669, 10.253], [8.391, 1.663, 7.294], [3.41, 3.238, 10.102], [6.766, 9.087, 8.771], [2.854, 0.858, 5.967], [1.548, 0.157, 5.295], [4.211, 0.313, 5.252], [1.567, 0.717, 9.796], [9.931, 7.124, 9.829], [6.318, 1.95, 14.054], [4.552, 4.254, 10.638], [2.892, 5.837, 14.328], [1.952, 3.952, 10.059], [4.683, 4.481, 6.805], [1.483, 6.465, 14.756], [2.652, 9.716, 13.247], [3.223, 0.046, 18.04], [9.217, 2.32, 9.693], [3.076, 2.492, 6.042], [6.61, 5.146, 16.252], [10.319, 5.617, 10.326], [6.43, 4.784, 8.687], [0.396, 8.155, 10.629], [9.149, 4.119, 7.7], [7.164, 7.406, 11.374], [2.651, 0.53, 7.578], [3.677, 9.382, 14.501], [9.586, 7.378, 6.686], [9.504, 0.503, 5.261], [8.792, 3.213, 5.261], [6.974, 1.133, 5.071], [3.296, 1.903, 10.963], [6.045, 9.573, 6.416], [6.055, 2.159, 15.692], [5.433, 1.809, 6.958], [8.686, 4.574, 6.206], [7.062, 3.493, 10.796], [7.941, 2.123, 10.727], [1.232, 5.086, 10.992], [1.196, 0.878, 8.211], [4.757, 1.476, 16.31], [10.424, 8.464, 5.789], [8.143, 5.103, 15.716], [1.358, 10.338, 19.685], [1.305, 4.951, 19.761], [2.928, 9.35, 16.36], [10.019, 1.175, 21.985], [3.096, 4.042, 19.617], [6.631, 7.767, 18.233], [9.848, 5.309, 17.9], [4.81, 1.317, 18.532], [8.346, 6.662, 18.564], [10.05, 9.314, 19.627], [6.511, 9.215, 19.69], [6.519, 4.954, 23.374], [0.972, 2.437, 19.889], [4.77, 8.906, 23.738], [4.772, 2.608, 20.171], [4.77, 7.538, 22.268], [4.754, 7.765, 20.085], [3.014, 3.704, 21.788], [6.518, 6.422, 21.979], [10.022, 3.703, 21.791], [10.018, 4.953, 23.377], [3.017, 1.174, 21.983], [8.113, 1.286, 18.44], [4.766, 3.657, 23.738], [1.271, 8.903, 23.74], [9.929, 0.429, 18.153], [10.018, 6.422, 21.984], [8.332, 7.82, 20.179], [1.271, 3.656, 23.75], [1.268, 0.846, 23.8], [8.268, 0.849, 23.799], [6.417, 2.614, 18.251], [8.265, 6.101, 23.797], [6.526, 3.702, 21.791], [4.77, 0.847, 23.792], [4.915, 5.147, 19.834], [4.769, 2.288, 22.267], [6.526, 8.951, 21.785], [1.383, 1.214, 18.148], [1.268, 7.538, 22.265], [1.268, 6.099, 23.798], [8.269, 7.54, 22.266], [10.046, 3.945, 19.684], [8.249, 2.522, 20.145], [9.194, 3.016, 17.89], [6.701, 5.242, 17.913], [1.325, 7.909, 20.096], [10.019, 10.2, 23.371], [3.055, 9.158, 19.717], [3.087, 2.572, 18.231], [3.453, 8.052, 17.913], [3.02, 6.423, 21.983], [6.521, 10.203, 23.37], [10.021, 8.952, 21.784], [4.767, 10.344, 20.009], [6.587, 3.945, 19.728], [8.241, 10.319, 19.914], [1.268, 2.29, 22.274], [8.271, 2.292, 22.272], [3.018, 10.199, 23.37], [8.274, 3.657, 23.749], [1.298, -0.008, 13.549], [1.779, 7.741, 15.805], [3.018, 4.952, 23.375], [6.522, 1.174, 21.98], [8.674, -0.031, 14.104], [4.77, 6.1, 23.8], [8.272, 8.906, 23.741], [4.89, 6.568, 18.34], [3.018, 8.951, 21.783], [9.503, 3.015, 14.685], [8.423, 7.402, 10.336], [0.836, 1.889, 11.98], [2.255, 6.368, 10.901], [2.371, 8.218, 12.608], [3.365, 5.26, 17.89], [9.192, 5.379, 13.265], [1.324, 6.63, 18.027], [6.462, 0.064, 18.139], [9.74, 8.075, 18.021], [5.8, 3.793, 15.788], [0.929, 2.817, 16.726], [0.778, 5.239, 15.691], [4.832, 7.155, 13.739], [3.123, 3.84, 15.94], [10.208, 9.093, 15.204], [9.969, 3.948, 16.406], [8.287, 5.137, 19.947], [1.357, -0.078, 16.432], [8.218, 1.67, 14.123]]}, "run_times": ["melt and quench of 2 cells with the learned potential PET-MAD, 64 runs (163 atoms): 2,571 to 5,003 s each on 4 vCPUs (AMD EPYC, Intel Xeon).", "r²SCAN relaxation, 128 runs (163 atoms): 130 to 856 s each on 16 vCPUs (AMD EPYC, Intel Xeon).", "HSE06 single point, 4 runs (163 atoms): 419 to 709 s each on 16 vCPUs (AMD EPYC, Intel Xeon)."]}